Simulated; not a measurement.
{"formula": "KAc2US6", "space_group": "R3", "property": "band gap", "method": {"name": "HSE06, without phonons or spin–orbit coupling", "program": "dft", "known_error": "We have no test on such magnets, and in our tests on four magnetic dioxides of actinides HSE06 missed the measured gap by 0.3 eV on average."}, "notes": ["The least direct gap is taken within one spin.", "Spin–orbit coupling, which is left out, splits a partly filled f shell, and may change this gap markedly.", "Coordinates of k are in the reciprocal axes of the conventional cell.", "The remaining notes are on the crystal's structure and ground state.", "A partly filled 5f shell has several states in r²SCAN, and a calculation can end in one that is up to 0.1 eV per atom above the lowest, with another gap and another ranking of the magnetic orders.", "The ground state's moments on uranium are the spins alone, without the orbital moments that spin–orbit coupling brings. The real moments on uranium, and their order, may be quite different, or they may vanish.", "r²SCAN puts the filled 5f levels of uranium too high and the empty ones too low, so the real gap may be much wider than r²SCAN's.", "r²SCAN+rVV10 can choose the wrong magnetic order, or give one to a crystal that really has none."], "caution": "The crystal's structure or ground state is in some doubt; see the notes after the results.", "structure": {"cell": {"a": 7.425, "c": 18.901}, "sites": [["K", "3a", 0, 0, 0], ["Ac", "3a", 0, 0, 0.214], ["Ac", "3a", 0, 0, 0.7282], ["U", "3a", 0, 0, 0.5191], ["S", "9b", 0.0498, 0.3428, 0.1143], ["S", "9b", 0.0681, 0.6766, 0.2745]], "relaxed_in": "r²SCAN+rVV10", "starting_structure": "a calculated one from the Alexandria database"}, "values": {"band_gap_eV": 2.8, "gap_type": "indirect, but nearly direct", "valence_top_at": "zone-boundary point k = (0, 0.5, 1)", "conduction_bottom_at": "zone-boundary point k = (0, 0, 1.5)", "least_direct_gap_eV": 2.82, "least_direct_gap_at": "zone-boundary point k = (0, 0.5, 1)", "band_gap_with_spin_orbit_eV": null}, "ground_state": {"method": "r²SCAN+rVV10", "program": "dft", "energy_above_hull_meV_per_atom": 111, "band_gap_eV": 1.44, "band_gap_with_spin_orbit_eV": 1.21, "magnetic_order": "ferromagnetic", "kind_of_order_is_decided_in_this_method": false}, "notes_on_the_results": {"notes": ["Both edges belong to the majority spin.", "HSE06 with spin–orbit coupling isn't set up here for magnets. The change that the coupling makes in r²SCAN+rVV10 would leave a gap of 2.57 eV, but what it does to this partly filled shell there needn't hold in HSE06.", "The remaining notes are on the crystal's structure and ground state.", "The magnetic order is undecided, since the lowest states are too close to rank with confidence. The spins lie 7.4 Å or more apart and hardly couple, so they would be paramagnetic at all but the lowest temperatures."]}, "run_times": {"this_property": ["HSE06 single point with band energies, 2 runs (10 atoms, 3×3×3 k-mesh, bands at 4 k-points, spin-polarised): 4.0 to 5.6 min each on 16 vCPUs.", "PBEsol+U single point, 2 runs (10 atoms, 2×2×2 k-mesh, spin-polarised): 16 to 19 s each on 4 vCPUs (Intel Xeon).", "PBEsol+U search for the lowest filling of the orbitals (10 atoms, 2×2×2 k-mesh, spin-polarised, light settings): 3.8 min on 4 vCPUs (Intel Xeon).", "Together these used 2.8 vCPU-hours."]}}